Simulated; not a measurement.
{"formula": "ZrCrSi2", "space_group": "Immm", "property": "electric field gradients and quadrupole couplings", "method": {"name": "r²SCAN", "program": "dft", "known_error": "In our tests on 74 crystals, none a known magnet or with a U, 83 quadrupole couplings lay typically 10% from the measured ones, but small ones can be far off, and in four salts with nearly degenerate d orbitals Fe's Mössbauer splittings were mostly 1.6 to 3 times too large."}, "notes": ["The gradients are for atoms at rest. Vzz is the tensor's principal value of largest size. A coupling is the size of eQVzz/h, for the isotope's tabulated quadrupole moment Q (Stone, IAEA, INDC(NDS)-0833, 2021). A site's number counts its element's sites in the structure's order.", "The gradients are those of the magnetic state, whose order, uneven filling of the orbitals or slight distortion can give a site a gradient or an asymmetry that the structure's symmetry forbids. Where it makes a site's atoms differ, the largest is given. An NQR line leaves out the hyperfine field of that order, which would split it.", "The remaining notes are on the crystal's structure and ground state.", "r²SCAN puts the magnetic metals Cr, Fe and Co too low in energy beside many of their compounds, so one that has been made can seem unstable, most of all where that element is among its competing phases.", "r²SCAN can give a metal moments that are too large, or that the real one lacks, and can choose the wrong order."], "caution": "Some of these results are doubtful; see the notes after them.", "structure": {"cell": {"a": 5.133, "b": 8.001, "c": 17.558}, "sites": [["Zr", "4i", 0, 0, 0.1405], ["Zr", "8l", 0, 0.2564, 0.4076], ["Cr", "4g", 0, 0.2505, 0], ["Cr", "8k", 0.25, 0.25, 0.25], ["Si", "4e", 0.254, 0, 0], ["Si", "4f", 0.2548, 0.5, 0], ["Si", "4i", 0, 0, 0.3004], ["Si", "4j", 0.5, 0, 0.2047], ["Si", "8l", 0, 0.3517, 0.1344]], "relaxed_in": "r²SCAN", "starting_structure": "a guess, made by putting other elements into another crystal's structure, and relaxing or resizing it with learned potentials"}, "values": {"sites": {"Zr1": {"Vzz_1e21_V_per_m2": -0.24, "asymmetry": 0.13, "isotope": "91Zr", "quadrupole_coupling_size_MHz": 1.01, "highest_NQR_line_MHz": 0.301}, "Zr2": {"Vzz_1e21_V_per_m2": 7.11, "asymmetry": 0.22, "isotope": "91Zr", "quadrupole_coupling_size_MHz": 30.3, "highest_NQR_line_MHz": 8.99}, "Cr1": {"Vzz_1e21_V_per_m2": -3.44, "asymmetry": 0.4, "Vzz_axis": "along b", "isotope": "53Cr", "quadrupole_coupling_size_MHz": 12.5, "highest_NQR_line_MHz": 6.4}, "Cr2": {"Vzz_1e21_V_per_m2": 2.19, "asymmetry": 0.64, "Vzz_axis": "at 50° to its shortest bond (to Si)", "isotope": "53Cr", "quadrupole_coupling_size_MHz": 7.94, "highest_NQR_line_MHz": 4.23}, "Si1": {"Vzz_1e21_V_per_m2": -3.82, "asymmetry": 0.93}, "Si2": {"Vzz_1e21_V_per_m2": -5.95, "asymmetry": 0.56}, "Si3": {"Vzz_1e21_V_per_m2": 5.49, "asymmetry": 0.56}, "Si4": {"Vzz_1e21_V_per_m2": -3.31, "asymmetry": 0.84}, "Si5": {"Vzz_1e21_V_per_m2": -2.4, "asymmetry": 0.74}}}, "ground_state": {"method": "r²SCAN", "program": "dft", "energy_above_hull_meV_per_atom": 37, "magnetic_order": "antiferromagnetic"}, "notes_on_the_results": {"notes": ["By Löwdin's projections, Cr1's d orbitals hold 5.49 electrons, and dxy + dx²−y² − (dxz + dyz)/2 − dz² is −0.19, with z along the axis of Vzz; Cr2's d orbitals hold 5.21 electrons, and dxy + dx²−y² − (dxz + dyz)/2 − dz² is −0.02, with z along the axis of Vzz. These counts move charge from anions to cations, so they compare only between sites with like neighbours, and to about 0.03 electron. A positive imbalance makes Vzz more positive, but uneven p orbitals, which aren't counted, often outweigh it.", "At Zr1, Zr2, Si1, Si2, Si3, Si4 and Si5, a coarser mesh of k-points may change the gradient by up to a quarter, or by 0.04 × 10²¹ V/m² where it is small.", "Where the asymmetry is near 1, Vzz's sign and axis say little."]}, "run_times": {"this_property": ["r²SCAN single point with electric field gradients, 2 runs (24 atoms, spin-polarised): 1.8 min (240 k-points) and 3.8 min (512 k-points) on 16 vCPUs (Intel Xeon).", "r²SCAN single point (24 atoms, 240 k-points, spin-polarised): 2.0 min on 16 vCPUs (Intel Xeon).", "Together these used 2.0 vCPU-hours."]}}